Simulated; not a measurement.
{"film": "amorphous Ga–Zn oxide (Ga:Zn = 1:1)", "defect": "one added F", "series": "Added F atoms in amorphous Ga–Zn oxide (Ga:Zn = 1:1), from site to site", "method": "Plane-wave PAW DFT in our DFT code, at the one k-point (¼, ¼, ¼) and at the film's own fixed lattice. r²SCAN found the structures, with the middle of a smooth cutoff at 330 eV in the searches and then at 540 eV. HSE06, DD-PBE0 and HISS are single points at those structures, at 510 eV. DD-PBE0 has 1/ε∞ = 0.306 of exact exchange, by the film's calculated ε∞, and HISS is a double range-separated hybrid. An even number of electrons was relaxed without spin, and then tested for a lower magnetic state in r²SCAN, but not in the hybrids. \"HSE06, relaxed\" is no single point, but has each structure converged again in HSE06. At each charge DFT relaxed starting structures about the site. Where a first round of those gave a form of the wanted sort, with an even number of electrons, a learned potential proposed more. The lowest form of that sort was taken, which needn't be the lowest in the cell. Where hops were searched, it then settled, step by step, into any lower minimum that it reaches with its charge kept, either over less than 0.2 eV or, if that minimum is no hop away, by a way no higher than its lowest hop. The film wasn't annealed about it. Only the ion F⁻ was searched, between the film's atoms or in the place of an O that it pushes out. The first starts lay within about 3.5 Å of the chosen O, and were followed wherever they relaxed to. A formation energy has the Fermi level at the same method's conduction edge, counts F from ½F₂ at rest, and has Kumagai and Oba's correction for a charge's images. The edges are from a 2×2×2 mesh through Γ. Electrons that spread over more than a quarter of the atoms are the band's, and give no value. Atoms' charges and spins, lengths and harmonic wavenumbers are r²SCAN's, the last with all but the defect's own atoms held. A free energy adds the ideal gases, those atoms' modes and an O₂'s spin states, less the chosen O's three modes for each O of the film that those atoms include or replace, and no other change in the film's vibrations or edges. To see whether the glass itself had relaxed, each of r²SCAN's forms was undone and relaxed, which can miss a gain. A form one hop away wasn't, and may include one. It's the end of a hop that was recorded, and others may end lower. In, Ga and Zn count as bonded to O, F or N within 2.65, 2.35 and 2.5 Å, and to Cl within 0.35 more. Two anions are bonded within 2.1 Å, or 2.3 with Cl. A metal's count of O leaves out an added O₂. Its bond to O is broken or made if it passes that length by 0.15 Å on both sides. Coordinates are in Å from the middle of the defect's anions, or from the O that has most of a lone hole, as are a form's distances to the chosen site and to other forms. The film's change leaves out any atom that is added or taken out, with its bonds.", "film's_making": "The film is modelled by 8 cubic, periodic and stoichiometric cells of 162 atoms, with no surface and no hydrogen of their own. A learned potential cooled each from a melt, at 10 K/ps from 1,900 to 700 K, at no pressure. r²SCAN relaxed the cells to zero pressure, though a cube keeps a shear stress of about 1 GPa, and aged them: it put a vacancy (neutral, and +2) or a proton at each O, or a hydride beside each metal atom, relaxed, undid that and relaxed again, and kept any form that was over 0.04 eV lower with no O–O or metal–metal bond. A wider search can still find lower ones. A sputtered or ALD film isn't made so, and its structure may differ.", "known_errors": "At 30 sites of ten such defects in three compositions, r²SCAN's search was repeated with up to twice the starts and other random shakes. Of their 55 forms, 51 kept their energy within 0.05 eV. The other four differed by 0.3 to 0.5 eV (20 to 35% of r²SCAN's mean gap), two each way, so a search can miss a lower form. In cells four times as large, relaxed again in r²SCAN at the lower cutoff and with no new search, 55 formation energies moved by 0.13 eV, and 39 levels by 0.12 (root mean squares; both about 9% of that gap). Those of charged added O, of two holes and of two trapped electrons moved by up to 0.5. At the same structures, 16 r²SCAN levels differed in VASP by 0.04 eV, and 47 formation energies by 0.08 (root mean squares; 3 and 6% of that gap).", "lab_check": "No energy or level of this defect in an amorphous film was compared with a measurement, so those and their trends with composition are unchecked. In crystals, the enthalpies of making ZnF₂ and GaF₃ from their metals' oxides and F₂, with O₂ given off, were compared with measured ones, at 298 K and with r²SCAN's harmonic modes. HSE06's were 2.5% off (0.05 eV for each F; a root mean square), within our bar of 0.2 eV, r²SCAN's and DD-PBE0's 3%, and HISS's 6%. HSE06's gap of amorphous InGaZnO₄ is 21% under measured ones, and DD-PBE0's and HISS's are 8 to 9% over.", "cell": {"atoms": "Ga36 Zn36 O90", "side_Å": 12.61, "film's_density_g/cm³": 5.17}, "site": "cell 1, site 110, an O that was chosen at random, apart from its cell's others", "cell's_gap_eV": {"r²SCAN": 1.7, "HSE06": 2.92, "DD-PBE0": 4.19, "HISS": 3.87, "HSE06, relaxed": 2.95}, "calculated_static_permittivity_in_the_correction": 10.8, "charges": [{"charge": "−1", "starting_structures": "54", "it_is": "a fluoride ion", "its_anions": [{"atom": "F", "its_metals_(and_how_many_O_each_has)": "Zn at 1.95 Å (3 O), Zn at 1.97 Å (3 O), Zn at 2.43 Å (4 O)", "Bader_charge_e": -0.79}], "from_the_chosen_site_Å": 7.66, "film's_change": {"furthest_move": "O by 1.47 Å", "move_over_0.5_Å": "7 O, 5 Zn and 1 Ga", "bonds_broken": "1 Ga–O and 5 Zn–O", "bonds_made": "1 Ga–O and 4 Zn–O"}, "atoms_within_3.5_Å_xyz": "F 0.00 0.00 0.00; Zn -0.96 -0.13 1.69; Zn 1.79 0.76 -0.32; Zn 0.07 -1.55 -1.87; O 1.85 -0.81 -1.58; O -1.65 1.74 1.20; O -1.89 -1.30 -1.47; O -1.81 -1.85 1.39; O 2.90 0.07 1.12; O 0.29 -0.56 3.13; O 1.71 2.51 -1.05; Ga -2.07 2.43 -0.57; O -2.04 1.61 -2.24; Ga -2.91 -1.88 -0.07", "its_own_atoms'_wavenumbers_cm⁻¹": [466, 258, 143], "formation_energy_eV": {"r²SCAN": -3.55, "HSE06": -3.74, "DD-PBE0": -4.44, "HISS": -4.68, "HSE06, relaxed": -3.76}, "of_which_the_images'_correction_in_r²SCAN_eV": 0.13, "to_add_for_a_free_energy_eV": {"against": "1 bar of F₂"}}], "note_on_the_runs": "A run of rough relaxations has up to four, with the time of all and the steps of the longest.", "run_times": ["rough r²SCAN relaxations of a search, in our DFT code, 18 runs (162 to 163 atoms): 52 to 1,287 s each on 4 vCPUs (AMD EPYC, Intel Xeon).", "relaxations with a learned potential, and not DFT (163 atoms): 10 s on one shared H100.", "r²SCAN relaxation and single point, in our DFT code, 2 runs (162 to 163 atoms): 214 to 249 s each on 8 vCPUs (AMD EPYC, Intel Xeon).", "single points in HSE06, DD-PBE0, HISS, with the search for lower states, in our DFT code, 2 runs (162 to 163 atoms): 38 to 41 s each on one H100.", "HSE06 relaxation and single point, in our DFT code, 2 runs (162 to 163 atoms): 27 to 37 s each on one H100.", "r²SCAN force constants by finite differences, in our DFT code, 2 runs (162 to 163 atoms): 202 to 533 s each on 8 vCPUs (AMD EPYC, Intel Xeon).", "the molecule F₂ in each method, with its modes, in our DFT code (2 atoms): 326 s on 8 vCPUs (Intel Xeon).", "single points in r²SCAN, HSE06, DD-PBE0, HISS, with the search for lower states, in our DFT code (162 atoms): 133 s on one H100.", "single points in HSE06, with the search for lower states, in our DFT code (162 atoms): 36 s on one H100."]}